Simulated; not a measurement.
{"series": "surface segregation, as the face changes (dopant: Al; crystal: Si; cover: none)", "what_changes": "the face", "about": "These values are gathered from the members' own records, and the series may have further members that aren't given here. A pair of members is compared in the methods that have both. The methods disagree on it if two put it in opposite orders, each by more than any stated margin, and it's otherwise too close to tell if one is within that margin. Signs are counted likewise. A percentage is null where the mean size is within the margin. Agreement between methods doesn't show that they're right.", "quantities": [{"quantity": "the segregation energy from a deep layer to the lowest site in the outermost layer of the atoms that it replaces, with any cover left in place, in eV", "methods_and_checks": ["Plane-wave PAW DFT on slabs in the DFT code, with no zero-point terms. The structures were relaxed with r²SCAN+rVV10, and any other method is a single point on those. This sort of step missed our check against measurements. Against 6 measured segregation enthalpies on Si(001) and Ge(001), r²SCAN+rVV10 was off by 0.29 eV on average (53% of their mean size), and too low in 4. On the same structures the error was 0.30 eV (53%) in HSE06-D3(BJ), 0.26 eV (47%) in rev-vdW-DF2, 0.28 eV (51%) in RPBE. Of 9 differences over 0.3 eV between those cases, r²SCAN+rVV10 had the right sign in 8, and was off by 0.39 eV (72%) on average. The references are all one laboratory's, from growth that may not have reached equilibrium, and no compound was checked. RPBE has no dispersion term, so can put a state that dispersion binds, as it does a large adsorbed molecule, far too high. The methods' agreement is therefore also counted without it. "], "members": [{"member": "(001)-2×1", "note": "Its own record lists a doubt. The program warned of one of its states in HSE06-D3(BJ).", "r²SCAN+rVV10": -1.32, "HSE06-D3(BJ)": -1.46, "rev-vdW-DF2": -1.07, "RPBE": -1.07}, {"member": "(001)-2×1 in a cell of four dimers", "note": "Its own record lists a doubt.", "r²SCAN+rVV10": -1.23, "HSE06-D3(BJ)": -1.43, "rev-vdW-DF2": -0.94, "RPBE": -0.88}, {"member": "(111)-2×2 with adatoms", "note": "Its own record lists a doubt. Its deep reference's carrier is trapped far from the dopant, so the value depends on that depth.", "r²SCAN+rVV10": -1.24, "HSE06-D3(BJ)": -1.33, "rev-vdW-DF2": -1.13, "RPBE": -1.12}], "agreement": {"margin": 0.03, "all methods but RPBE": {"on_each_member's_sign": {"agree": 3, "disagree": 0}, "on_each_pair's_order": {"agree": 0, "disagree": 2, "too_close_to_tell": 1}}, "all methods": {"on_each_member's_sign": {"agree": 3, "disagree": 0}, "on_each_pair's_order": {"agree": 0, "disagree": 2, "too_close_to_tell": 1}}, "HSE06-D3(BJ) against r²SCAN+rVV10": {"on_each_member's_sign": {"agree": 3, "disagree": 0}, "on_each_pair's_order": {"agree": 1, "disagree": 0, "too_close_to_tell": 2}, "mean_difference": -0.143, "mean_absolute_difference_as_percent_of_the_mean_size": 11.3, "mean_absolute_difference_in_changes_between_members_as_percent_of_their_mean_size": 122.2}, "rev-vdW-DF2 against r²SCAN+rVV10": {"on_each_member's_sign": {"agree": 3, "disagree": 0}, "on_each_pair's_order": {"agree": 1, "disagree": 1, "too_close_to_tell": 1}, "mean_difference": 0.217, "mean_absolute_difference_as_percent_of_the_mean_size": 17.2, "mean_absolute_difference_in_changes_between_members_as_percent_of_their_mean_size": 200.0}, "RPBE against r²SCAN+rVV10": {"on_each_member's_sign": {"agree": 3, "disagree": 0}, "on_each_pair's_order": {"agree": 1, "disagree": 1, "too_close_to_tell": 1}, "mean_difference": 0.24, "mean_absolute_difference_as_percent_of_the_mean_size": 19.0, "mean_absolute_difference_in_changes_between_members_as_percent_of_their_mean_size": 255.6}}}, {"quantity": "the segregation energy from a deep layer to the lowest site in the second outermost layer of the atoms that it replaces, with any cover left in place, in eV", "methods_and_checks": ["Plane-wave PAW DFT on slabs in the DFT code, with no zero-point terms. The structures were relaxed with r²SCAN+rVV10, and any other method is a single point on those. This sort of step missed our check against measurements. Against 6 measured segregation enthalpies on Si(001) and Ge(001), r²SCAN+rVV10 was off by 0.29 eV on average (53% of their mean size), and too low in 4. On the same structures the error was 0.30 eV (53%) in HSE06-D3(BJ), 0.26 eV (47%) in rev-vdW-DF2, 0.28 eV (51%) in RPBE. Of 9 differences over 0.3 eV between those cases, r²SCAN+rVV10 had the right sign in 8, and was off by 0.39 eV (72%) on average. The references are all one laboratory's, from growth that may not have reached equilibrium, and no compound was checked. RPBE has no dispersion term, so can put a state that dispersion binds, as it does a large adsorbed molecule, far too high. The methods' agreement is therefore also counted without it. "], "members": [{"member": "(001)-2×1", "note": "Its own record lists a doubt. The program warned of one of its states in HSE06-D3(BJ).", "r²SCAN+rVV10": -0.78, "HSE06-D3(BJ)": -0.89, "rev-vdW-DF2": -0.59, "RPBE": -0.61}, {"member": "(001)-2×1 in a cell of four dimers", "note": "Its own record lists a doubt.", "r²SCAN+rVV10": -0.7, "HSE06-D3(BJ)": -0.86, "rev-vdW-DF2": -0.49, "RPBE": -0.45}, {"member": "(111)-2×2 with adatoms", "note": "Its own record lists a doubt. Its deep reference's carrier is trapped far from the dopant, so the value depends on that depth.", "r²SCAN+rVV10": -0.84, "HSE06-D3(BJ)": -0.94, "rev-vdW-DF2": -0.7, "RPBE": -0.71}], "agreement": {"margin": 0.03, "all methods but RPBE": {"on_each_member's_sign": {"agree": 3, "disagree": 0}, "on_each_pair's_order": {"agree": 2, "disagree": 0, "too_close_to_tell": 1}}, "all methods": {"on_each_member's_sign": {"agree": 3, "disagree": 0}, "on_each_pair's_order": {"agree": 2, "disagree": 0, "too_close_to_tell": 1}}, "HSE06-D3(BJ) against r²SCAN+rVV10": {"on_each_member's_sign": {"agree": 3, "disagree": 0}, "on_each_pair's_order": {"agree": 2, "disagree": 0, "too_close_to_tell": 1}, "mean_difference": -0.123, "mean_absolute_difference_as_percent_of_the_mean_size": 15.9, "mean_absolute_difference_in_changes_between_members_as_percent_of_their_mean_size": 42.9}, "rev-vdW-DF2 against r²SCAN+rVV10": {"on_each_member's_sign": {"agree": 3, "disagree": 0}, "on_each_pair's_order": {"agree": 3, "disagree": 0}, "mean_difference": 0.18, "mean_absolute_difference_as_percent_of_the_mean_size": 23.3, "mean_absolute_difference_in_changes_between_members_as_percent_of_their_mean_size": 50.0}, "RPBE against r²SCAN+rVV10": {"on_each_member's_sign": {"agree": 3, "disagree": 0}, "on_each_pair's_order": {"agree": 3, "disagree": 0}, "mean_difference": 0.183, "mean_absolute_difference_as_percent_of_the_mean_size": 23.7, "mean_absolute_difference_in_changes_between_members_as_percent_of_their_mean_size": 85.7}}}]}